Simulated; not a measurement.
{"material": "amorphous MgO on InSb", "family": "amorphous insulators on silicon, germanium and other cubic channels", "design": {"channel": "InSb", "host": "Mg", "guest": null, "share": 0.1, "nitrogen": 0}, "what": "one periodic stack of amorphous MgO and InSb(001), with two interfaces", "formula": "In48Mg115O127Sb40", "method": "A stack is periodic, with two abrupt interfaces on InSb(001), and has no native oxide, interlayer, hydrogen or fixed charge. Both of the channel's faces end in In. The insulator has just enough extra anions to take the electrons of the faces' cut bonds. The insulator was melted and quenched between the faces by the learned potential PET-MAD, with every mass set to 25 u, under restraints that keep the channel whole, its back bonds free of anions, the anions apart and the film unpolarised. Then r²SCAN relaxed it for up to about eight steps at one k-point, with the channel's inner planes held, and lined up the two sides by the potentials at their atoms. The insulator's edges are medians over 6 cells of the glass alone, which PET-MAD quenched and r²SCAN relaxed. They are from PBE0 with 1/ε∞ of exact exchange, in one snapshot of PET-MAD's zero-point and 300 K vibrations. The channel's edges are HSE06's at r²SCAN's lattice, with the valence edge raised as spin–orbit coupling raises r²SCAN's. The code is our DFT code, but for the channel's lattice and spin–orbit shift and the glass's ε∞, which are VASP's.", "check_against_measurements": {"summary": "This method failed its check, against internal photoemission from one group on 12 channels and photoemission from seven groups on silicon. Between channels, a change in the insulator's conduction edge over the channel's valence edge was 0.68 eV off (root mean square), where 0.5 was allowed and predicting no change gives 0.70. A change of insulator was 0.69 eV off for electrons, against 0.64, and 0.87 for holes, against 0.92. Without silica, both were about twice as far off as predicting no change. Against internal photoemission, the conduction edges of insulators other than silica lay 0.5 eV too low on silicon, on average, and 0.5 eV too high on germanium. Barriers for holes were 0.7 eV too high on average, and Al₂O₃'s and HfO₂'s on silicon 0.9 to 2.3 eV too high. Nine of the alloy channels weren't compared, SiGe among them. The channel's gap, which the barrier for electrons subtracts, is unchecked, as are the density, the permittivity and the bonds.", "properties": {}}, "caveats": ["The potential feels no long-range field, and it sets where the ions near the interface end up, and so the interface's dipole. Melting eight pairs again in r²SCAN moved their mean barriers by up to 0.7 eV, and the standard errors leave that out.", "A stack has a gap if r²SCAN gives it over 0.3 eV at its one k-point. The others are averaged in, and the mean is unsound if they are the majority.", "By our own rule, a cell is partly crystallised if its cations' strongest Bragg peak is over half a perfect crystal's. Glassy ones have 0.15 to 0.4 of it, and some lie between.", "The hybrid's gaps of these glasses can miss those of real films by about 2 eV either way. Silica's is 9.9 eV against a measured 8.9 (Afanas'ev and Stesmans, 2000)."], "caution": "Some of these results are doubtful; see the notes after them.", "this_stack": {"electron_barrier_ev": 3.159, "hole_barrier_ev": 2.484, "r2scan_gap_at_one_k_point_ev": 0.93}, "mean_of_all_stacks": {"electron_barrier_ev": 2.729, "hole_barrier_ev": 2.915, "percent_with_a_gap": 90.0}, "partly_crystallised": false, "strongest_bragg_peak_of_the_cations": 0.134, "mean_atom_of_the_channel_faces": {"bonds_to_insulator_anions": 2.188, "bonds_to_insulator_cations": 0.625, "bonds_along_the_face": 0.0, "share_with_under_four_bonds": 0.0}, "largest_force_left_ev_angstrom": 0.335, "quench_ps": 14.4, "structure_from_learned_potential": {"lattice_angstrom": [[13.113, 0.0, 0.0], [0.0, 13.113, 0.0], [0.0, 0.0, 35.619]], "sites_fractional": [["In", 0.0297, 0.0356, 0.4578], ["In", 0.2507, 0.222, 0.4662], ["In", 0.0374, 0.4984, 0.4473], ["In", 0.2259, 0.719, 0.4716], ["In", 0.5509, 0.0151, 0.4615], ["In", 0.7889, 0.2958, 0.4664], ["In", 0.5177, 0.5142, 0.4576], ["In", 0.7212, 0.7326, 0.4636], ["Sb", 0.1574, 0.3578, 0.4105], ["Sb", 0.3846, 0.1098, 0.4183], ["Sb", 0.136, 0.8734, 0.4202], ["Sb", 0.3714, 0.6324, 0.4169], ["Sb", 0.6357, 0.3745, 0.4143], ["Sb", 0.8768, 0.1396, 0.4163], ["Sb", 0.64, 0.8753, 0.4102], ["Sb", 0.8778, 0.6273, 0.4187], ["In", 0.005, 0.2528, 0.3679], ["In", 0.2522, 0.9988, 0.369], ["In", 0.0014, 0.7559, 0.371], ["In", 0.2599, 0.5064, 0.367], ["In", 0.4994, 0.2495, 0.3701], ["In", 0.7618, 0.0087, 0.3669], ["In", 0.5006, 0.751, 0.3681], ["In", 0.7552, 0.5047, 0.3687], ["Sb", 0.125, 0.125, 0.3221], ["Sb", 0.375, 0.375, 0.3221], ["Sb", 0.125, 0.625, 0.3221], ["Sb", 0.375, 0.875, 0.3221], ["Sb", 0.625, 0.125, 0.3221], ["Sb", 0.875, 0.375, 0.3221], ["Sb", 0.625, 0.625, 0.3221], ["Sb", 0.875, 0.875, 0.3221], ["In", 0.0, 0.0, 0.2761], ["In", 0.25, 0.25, 0.2761], ["In", 0.0, 0.5, 0.2761], ["In", 0.25, 0.75, 0.2761], ["In", 0.5, 0.0, 0.2761], ["In", 0.75, 0.25, 0.2761], ["In", 0.5, 0.5, 0.2761], ["In", 0.75, 0.75, 0.2761], ["Sb", 0.125, 0.375, 0.2301], ["Sb", 0.375, 0.125, 0.2301], ["Sb", 0.125, 0.875, 0.2301], ["Sb", 0.375, 0.625, 0.2301], ["Sb", 0.625, 0.375, 0.2301], ["Sb", 0.875, 0.125, 0.2301], ["Sb", 0.625, 0.875, 0.2301], ["Sb", 0.875, 0.625, 0.2301], ["In", 0.0, 0.25, 0.1841], ["In", 0.25, 0.0, 0.1841], ["In", 0.0, 0.75, 0.1841], ["In", 0.25, 0.5, 0.1841], ["In", 0.5, 0.25, 0.1841], ["In", 0.75, 0.0, 0.1841], ["In", 0.5, 0.75, 0.1841], ["In", 0.75, 0.5, 0.1841], ["Sb", 0.125, 0.125, 0.1381], ["Sb", 0.375, 0.375, 0.1381], ["Sb", 0.125, 0.625, 0.1381], ["Sb", 0.375, 0.875, 0.1381], ["Sb", 0.625, 0.125, 0.1381], ["Sb", 0.875, 0.375, 0.1381], ["Sb", 0.625, 0.625, 0.1381], ["Sb", 0.875, 0.875, 0.1381], ["In", 0.9956, 0.0045, 0.0933], ["In", 0.2443, 0.2587, 0.0923], ["In", 0.0065, 0.4957, 0.093], ["In", 0.2569, 0.7458, 0.0936], ["In", 0.507, 0.9931, 0.0932], ["In", 0.7452, 0.2551, 0.0944], ["In", 0.5007, 0.4984, 0.0922], ["In", 0.7516, 0.7499, 0.0936], ["Sb", 0.1433, 0.3963, 0.0431], ["Sb", 0.381, 0.1291, 0.0516], ["Sb", 0.1438, 0.8905, 0.0522], ["Sb", 0.3895, 0.6336, 0.0453], ["Sb", 0.6193, 0.3702, 0.0442], ["Sb", 0.8719, 0.1358, 0.0508], ["Sb", 0.6326, 0.872, 0.0462], ["Sb", 0.8877, 0.6313, 0.0497], ["In", 0.9885, 0.2803, 0.0113], ["In", 0.2779, 0.9982, 0.0039], ["In", 0.0482, 0.7373, 0.0134], ["In", 0.2632, 0.5321, 0.9933], ["In", 0.5245, 0.2035, 0.0017], ["In", 0.736, 0.0237, 0.0043], ["In", 0.4967, 0.7701, 0.9955], ["In", 0.7767, 0.4859, 0.0105], ["Mg", 0.2918, 0.4844, 0.7598], ["Mg", 0.2584, 0.8165, 0.7896], ["O", 0.0496, 0.0916, 0.8307], ["O", 0.142, 0.3567, 0.6061], ["O", 0.302, 0.4742, 0.6451], ["O", 0.9611, 0.5242, 0.8308], ["Mg", 0.8729, 0.4285, 0.8566], ["Mg", 0.6331, 0.3819, 0.8735], ["Mg", 0.0054, 0.3147, 0.9192], ["O", 0.1827, 0.767, 0.7465], ["O", 0.1567, 0.9381, 0.5614], ["Mg", 0.279, 0.853, 0.5441], ["Mg", 0.2885, 0.8092, 0.6365], ["Mg", 0.9979, 0.0076, 0.8702], ["Mg", 0.8762, 0.265, 0.6821], ["Mg", 0.0964, 0.7249, 0.935], ["O", 0.2469, 0.0005, 0.8738], ["O", 0.7898, 0.8598, 0.7203], ["O", 0.2364, 0.7557, 0.8394], ["Mg", 0.049, 0.2374, 0.8404], ["O", 0.4863, 0.245, 0.7777], ["O", 0.9405, 0.3816, 0.4708], ["O", 0.3107, 0.5326, 0.5497], ["Mg", 0.4577, 0.9885, 0.5937], ["Mg", 0.2755, 0.3752, 0.6882], ["O", 0.7168, 0.5508, 0.6373], ["O", 0.2945, 0.1345, 0.8009], ["Mg", 0.4158, 0.2405, 0.7278], ["O", 0.4397, 0.4947, 0.7744], ["O", 0.5775, 0.8447, 0.9493], ["Mg", 0.4397, 0.4107, 0.6384], ["O", 0.0182, 0.617, 0.7106], ["Mg", 0.1071, 0.3038, 0.6552], ["Mg", 0.3878, 0.3365, 0.9296], ["O", 0.8614, 0.074, 0.8668], ["Mg", 0.4272, 0.7119, 0.8354], ["Mg", 0.7411, 0.0145, 0.6014], ["O", 0.8701, 0.2492, 0.9237], ["Mg", 0.2533, 0.0695, 0.7512], ["Mg", 0.67, 0.564, 0.9074], ["Mg", 0.3566, 0.5961, 0.664], ["Mg", 0.5499, 0.0556, 0.7303], ["Mg", 0.6258, 0.7945, 0.6064], ["Mg", 0.6613, 0.9469, 0.801], ["Mg", 0.2973, 0.8585, 0.875], ["O", 0.7164, 0.4795, 0.9535], ["O", 0.3547, 0.9461, 0.6346], ["O", 0.4165, 0.1403, 0.5958], ["O", 0.1297, 0.1509, 0.7326], ["O", 0.8311, 0.8572, 0.907], ["Mg", 0.5103, 0.255, 0.5006], ["O", 0.6566, 0.907, 0.86], ["Mg", 0.2903, 0.2413, 0.6098], ["O", 0.675, 0.0476, 0.7611], ["O", 0.9906, 0.3528, 0.5457], ["O", 0.9824, 0.7805, 0.5704], ["Mg", 0.4837, 0.7712, 0.4855], ["O", 0.2, 0.9505, 0.7842], ["O", 0.953, 0.7228, 0.7724], ["Mg", 0.0315, 0.5376, 0.8799], ["Mg", 0.3852, 0.668, 0.5591], ["Mg", 0.2325, 0.4757, 0.5978], ["O", 0.6305, 0.7547, 0.6594], ["Mg", 0.1775, 0.1114, 0.6801], ["O", 0.1809, 0.5598, 0.7873], ["Mg", 0.0966, 0.9115, 0.6637], ["O", 0.1617, 0.4877, 0.8653], ["O", 0.5128, 0.2747, 0.9493], ["O", 0.5766, 0.4004, 0.8243], ["Mg", 0.7093, 0.1243, 0.6734], ["O", 0.418, 0.6865, 0.9449], ["O", 0.2334, 0.0644, 0.9555], ["O", 0.3609, 0.7427, 0.6776], ["Mg", 0.8962, 0.7269, 0.7169], ["Mg", 0.4936, 0.6322, 0.7719], ["Mg", 0.5021, 0.9717, 0.9564], ["Mg", 0.8895, 0.066, 0.5369], ["O", 0.6399, 0.7034, 0.8948], ["O", 0.3343, 0.563, 0.7169], ["O", 0.1536, 0.3166, 0.8147], ["Mg", 0.8089, 0.2095, 0.8764], ["Mg", 0.1279, 0.3004, 0.7451], ["O", 0.745, 0.3246, 0.7659], ["O", 0.8955, 0.9784, 0.6228], ["O", 0.1245, 0.3887, 0.6986], ["O", 0.9946, 0.792, 0.9643], ["Mg", 0.4719, 0.487, 0.7163], ["O", 0.11, 0.1647, 0.4915], ["O", 0.8478, 0.0205, 0.966], ["O", 0.532, 0.6906, 0.5783], ["O", 0.1227, 0.5789, 0.583], ["O", 0.3576, 0.748, 0.5096], ["Mg", 0.9031, 0.8287, 0.8047], ["O", 0.4757, 0.0342, 0.9099], ["Mg", 0.2358, 0.5934, 0.8392], ["Mg", 0.2424, 0.011, 0.5992], ["Mg", 0.6648, 0.5256, 0.8196], ["Mg", 0.2953, 0.7677, 0.957], ["Mg", 0.5123, 0.9628, 0.8595], ["O", 0.7592, 0.1718, 0.5893], ["Mg", 0.6005, 0.318, 0.6827], ["O", 0.0004, 0.1979, 0.6651], ["Mg", 0.9957, 0.5029, 0.5876], ["O", 0.5039, 0.9694, 0.8026], ["O", 0.7531, 0.3997, 0.5076], ["O", 0.5923, 0.267, 0.5478], ["Mg", 0.6633, 0.746, 0.8371], ["Mg", 0.0549, 0.861, 0.5342], ["O", 0.3951, 0.7501, 0.7789], ["Mg", 0.698, 0.6976, 0.7491], ["O", 0.5798, 0.6511, 0.4839], ["O", 0.5989, 0.9293, 0.586], ["O", 0.817, 0.7311, 0.8359], ["Mg", 0.7659, 0.4627, 0.7359], ["Mg", 0.0955, 0.2641, 0.5701], ["Mg", 0.8011, 0.9425, 0.8609], ["O", 0.6387, 0.8025, 0.785], ["Mg", 0.0865, 0.6581, 0.7562], ["O", 0.7751, 0.6329, 0.7063], ["Mg", 0.6631, 0.8998, 0.536], ["O", 0.2275, 0.9735, 0.7036], ["O", 0.5395, 0.4695, 0.9088], ["O", 0.2034, 0.8224, 0.9175], ["Mg", 0.9038, 0.7546, 0.879], ["Mg", 0.6893, 0.8368, 0.9122], ["O", 0.6194, 0.4423, 0.7192], ["Mg", 0.1075, 0.07, 0.5424], ["O", 0.6022, 0.1408, 0.489], ["O", 0.5717, 0.3393, 0.6279], ["Mg", 0.4852, 0.2793, 0.8304], ["Mg", 0.995, 0.0902, 0.6232], ["Mg", 0.6288, 0.6517, 0.5377], ["Mg", 0.8069, 0.9891, 0.7477], ["O", 0.3581, 0.2468, 0.5104], ["Mg", 0.8762, 0.62, 0.8031], ["O", 0.9415, 0.4449, 0.907], ["O", 0.4376, 0.3524, 0.692], ["O", 0.3797, 0.8846, 0.9802], ["O", 0.8321, 0.3827, 0.603], ["O", 0.4397, 0.8276, 0.87], ["O", 0.0067, 0.9547, 0.7083], ["O", 0.3555, 0.981, 0.5527], ["Mg", 0.9361, 0.1229, 0.9421], ["Mg", 0.736, 0.1814, 0.7457], ["O", 0.7522, 0.5672, 0.7793], ["O", 0.875, 0.4085, 0.7003], ["O", 0.8994, 0.2874, 0.8384], ["O", 0.4974, 0.414, 0.503], ["Mg", 0.5828, 0.5716, 0.6106], ["O", 0.1813, 0.6701, 0.9774], ["Mg", 0.9851, 0.1081, 0.7207], ["Mg", 0.3536, 0.1084, 0.8867], ["Mg", 0.9061, 0.0889, 0.8126], ["O", 0.8864, 0.5614, 0.5515], ["O", 0.7375, 0.7548, 0.5214], ["O", 0.3996, 0.0857, 0.7305], ["O", 0.6656, 0.246, 0.8855], ["Mg", 0.409, 0.5562, 0.9136], ["Mg", 0.5083, 0.759, 0.9108], ["Mg", 0.3734, 0.971, 0.6893], ["Mg", 0.5947, 0.3541, 0.7686], ["Mg", 0.8392, 0.4678, 0.6527], ["Mg", 0.4462, 0.4834, 0.8295], ["O", 0.5597, 0.6606, 0.7261], ["O", 0.8954, 0.1599, 0.7663], ["O", 0.3611, 0.3593, 0.8405], ["O", 0.9912, 0.1485, 0.5707], ["Mg", 0.8773, 0.2626, 0.57], ["O", 0.2102, 0.159, 0.5701], ["Mg", 0.0075, 0.4661, 0.7153], ["Mg", 0.1037, 0.7833, 0.8589], ["O", 0.7048, 0.9872, 0.6557], ["O", 0.134, 0.7768, 0.6431], ["Mg", 0.8655, 0.9443, 0.6771], ["Mg", 0.1774, 0.5932, 0.5329], ["Mg", 0.3454, 0.1276, 0.5469], ["O", 0.5952, 0.0734, 0.9815], ["Mg", 0.8584, 0.7084, 0.554], ["O", 0.737, 0.4855, 0.8674], ["Mg", 0.129, 0.9074, 0.7382], ["O", 0.0331, 0.6832, 0.8896], ["Mg", 0.5019, 0.2575, 0.5906], ["Mg", 0.7797, 0.5165, 0.5865], ["Mg", 0.6649, 0.8794, 0.6884], ["Mg", 0.2214, 0.3471, 0.8668], ["O", 0.1091, 0.2595, 0.8895], ["Mg", 0.8339, 0.3891, 0.9392], ["Mg", 0.8896, 0.4465, 0.5181], ["Mg", 0.9023, 0.8344, 0.6112], ["Mg", 0.3769, 0.4025, 0.5375], ["O", 0.0488, 0.2219, 0.9623], ["O", 0.7746, 0.7531, 0.5984], ["Mg", 0.4394, 0.1038, 0.7973], ["O", 0.1292, 0.0339, 0.6361], ["O", 0.1444, 0.5765, 0.4798], ["O", 0.3814, 0.3509, 0.589], ["O", 0.4737, 0.1457, 0.8528], ["O", 0.2454, 0.2356, 0.6622], ["Mg", 0.1768, 0.1924, 0.9332], ["Mg", 0.8897, 0.3052, 0.7814], ["O", 0.3034, 0.2382, 0.9084], ["O", 0.2829, 0.3347, 0.7469], ["O", 0.9865, 0.8661, 0.8506], ["O", 0.6027, 0.1818, 0.7091], ["Mg", 0.1691, 0.9707, 0.9218], ["O", 0.0074, 0.3879, 0.7647], ["Mg", 0.0836, 0.4523, 0.8075], ["O", 0.8504, 0.2019, 0.5133], ["O", 0.6463, 0.5234, 0.5636], ["O", 0.74, 0.2678, 0.6659], ["O", 0.1559, 0.7515, 0.5239], ["O", 0.7575, 0.009, 0.5434], ["O", 0.9974, 0.9871, 0.512], ["Mg", 0.9909, 0.264, 0.4999], ["O", 0.026, 0.0068, 0.9227], ["O", 0.9119, 0.7778, 0.6628], ["O", 0.3378, 0.4645, 0.9492], ["O", 0.5567, 0.6321, 0.8228], ["O", 0.8852, 0.3861, 0.9911], ["O", 0.5597, 0.8903, 0.497], ["O", 0.5174, 0.9021, 0.7123], ["Mg", 0.7906, 0.6839, 0.6493], ["Mg", 0.5048, 0.8538, 0.7666], ["Mg", 0.2921, 0.2819, 0.798], ["Mg", 0.5886, 0.4028, 0.9541], ["Mg", 0.924, 0.9092, 0.945], ["Mg", 0.0245, 0.6686, 0.6585], ["Mg", 0.555, 0.1623, 0.9022], ["Mg", 0.7104, 0.2968, 0.6141], ["O", 0.8326, 0.0936, 0.7044], ["Mg", 0.1303, 0.7328, 0.588], ["O", 0.8274, 0.9557, 0.8031], ["Mg", 0.3025, 0.7046, 0.7261], ["Mg", 0.1906, 0.0496, 0.8241], ["O", 0.3746, 0.5895, 0.861], ["O", 0.288, 0.7508, 0.587], ["Mg", 0.5047, 0.7554, 0.6876], ["O", 0.9357, 0.5662, 0.6331], ["Mg", 0.627, 0.4061, 0.5333], ["Mg", 0.6949, 0.1528, 0.5364], ["O", 0.501, 0.5512, 0.657], ["Mg", 0.6384, 0.5827, 0.6853]]}, "structure_after_r2scan": {"lattice_angstrom": [[13.113, 0.0, 0.0], [0.0, 13.113, 0.0], [0.0, 0.0, 35.619]], "sites_fractional": [["In", 0.0122, 0.0278, 0.4553], ["In", 0.228, 0.2148, 0.4635], ["In", 0.0194, 0.4922, 0.4471], ["In", 0.2108, 0.7149, 0.4686], ["In", 0.545, 0.0109, 0.4571], ["In", 0.7391, 0.2559, 0.4651], ["In", 0.5017, 0.5075, 0.4562], ["In", 0.7048, 0.7257, 0.4616], ["Sb", 0.1466, 0.3578, 0.4096], ["Sb", 0.3749, 0.1081, 0.4175], ["Sb", 0.127, 0.8724, 0.4184], ["Sb", 0.3621, 0.6292, 0.4153], ["Sb", 0.6242, 0.3755, 0.4118], ["Sb", 0.867, 0.1367, 0.4133], ["Sb", 0.6368, 0.8712, 0.4075], ["Sb", 0.8686, 0.6265, 0.4179], ["In", 0.0004, 0.2499, 0.3676], ["In", 0.2472, 0.9938, 0.3686], ["In", 0.9956, 0.752, 0.3709], ["In", 0.255, 0.5013, 0.3667], ["In", 0.4933, 0.2466, 0.37], ["In", 0.7592, 0.0049, 0.3657], ["In", 0.4947, 0.746, 0.3682], ["In", 0.7522, 0.5018, 0.3685], ["Sb", 0.125, 0.125, 0.3221], ["Sb", 0.375, 0.375, 0.3221], ["Sb", 0.125, 0.625, 0.3221], ["Sb", 0.375, 0.875, 0.3221], ["Sb", 0.625, 0.125, 0.3221], ["Sb", 0.875, 0.375, 0.3221], ["Sb", 0.625, 0.625, 0.3221], ["Sb", 0.875, 0.875, 0.3221], ["In", 0.0, 0.0, 0.2761], ["In", 0.25, 0.25, 0.2761], ["In", 0.0, 0.5, 0.2761], ["In", 0.25, 0.75, 0.2761], ["In", 0.5, 0.0, 0.2761], ["In", 0.75, 0.25, 0.2761], ["In", 0.5, 0.5, 0.2761], ["In", 0.75, 0.75, 0.2761], ["Sb", 0.125, 0.375, 0.2301], ["Sb", 0.375, 0.125, 0.2301], ["Sb", 0.125, 0.875, 0.2301], ["Sb", 0.375, 0.625, 0.2301], ["Sb", 0.625, 0.375, 0.2301], ["Sb", 0.875, 0.125, 0.2301], ["Sb", 0.625, 0.875, 0.2301], ["Sb", 0.875, 0.625, 0.2301], ["In", 0.0, 0.25, 0.1841], ["In", 0.25, 0.0, 0.1841], ["In", 0.0, 0.75, 0.1841], ["In", 0.25, 0.5, 0.1841], ["In", 0.5, 0.25, 0.1841], ["In", 0.75, 0.0, 0.1841], ["In", 0.5, 0.75, 0.1841], ["In", 0.75, 0.5, 0.1841], ["Sb", 0.125, 0.125, 0.1381], ["Sb", 0.375, 0.375, 0.1381], ["Sb", 0.125, 0.625, 0.1381], ["Sb", 0.375, 0.875, 0.1381], ["Sb", 0.625, 0.125, 0.1381], ["Sb", 0.875, 0.375, 0.1381], ["Sb", 0.625, 0.625, 0.1381], ["Sb", 0.875, 0.875, 0.1381], ["In", 0.9928, 0.0066, 0.0927], ["In", 0.2432, 0.259, 0.0919], ["In", 0.9999, 0.5002, 0.0924], ["In", 0.2547, 0.7479, 0.0926], ["In", 0.5037, 0.9942, 0.0925], ["In", 0.7461, 0.2539, 0.0941], ["In", 0.4983, 0.4991, 0.0914], ["In", 0.7489, 0.7512, 0.0922], ["Sb", 0.1333, 0.3935, 0.0432], ["Sb", 0.3662, 0.1189, 0.0499], ["Sb", 0.1315, 0.8839, 0.0499], ["Sb", 0.3772, 0.6256, 0.0434], ["Sb", 0.6097, 0.3581, 0.0449], ["Sb", 0.8639, 0.1302, 0.0483], ["Sb", 0.6191, 0.8649, 0.0445], ["Sb", 0.8702, 0.6207, 0.0461], ["In", 0.9775, 0.2807, 0.01], ["In", 0.2609, 0.9923, 0.9998], ["In", 0.0284, 0.7324, 0.0117], ["In", 0.2444, 0.5281, 0.9914], ["In", 0.5107, 0.196, 0.0013], ["In", 0.7189, 0.0175, 0.0034], ["In", 0.4758, 0.7629, 0.9928], ["In", 0.7538, 0.4737, 0.0057], ["Mg", 0.2592, 0.4738, 0.7587], ["Mg", 0.2281, 0.8011, 0.7862], ["O", 0.0199, 0.0766, 0.8281], ["O", 0.0897, 0.3638, 0.6025], ["O", 0.2728, 0.4625, 0.6388], ["O", 0.9293, 0.5161, 0.8281], ["Mg", 0.8429, 0.4186, 0.8539], ["Mg", 0.6034, 0.3642, 0.863], ["Mg", 0.9861, 0.3045, 0.9162], ["O", 0.1533, 0.7516, 0.7426], ["O", 0.1299, 0.9285, 0.5585], ["Mg", 0.2532, 0.8435, 0.5419], ["Mg", 0.26, 0.7946, 0.6336], ["Mg", 0.9659, 0.9982, 0.8687], ["Mg", 0.8487, 0.2995, 0.66], ["Mg", 0.0728, 0.7154, 0.9333], ["O", 0.2266, 0.9917, 0.8706], ["O", 0.7404, 0.839, 0.7145], ["O", 0.2082, 0.7446, 0.8367], ["Mg", 0.0186, 0.2221, 0.839], ["O", 0.4542, 0.2156, 0.7723], ["O", 0.9255, 0.3801, 0.4678], ["O", 0.2848, 0.5205, 0.5456], ["Mg", 0.4286, 0.9775, 0.591], ["Mg", 0.2415, 0.3828, 0.6855], ["O", 0.6891, 0.5536, 0.6356], ["O", 0.2615, 0.1229, 0.7974], ["Mg", 0.3645, 0.2351, 0.7243], ["O", 0.4031, 0.5024, 0.7708], ["O", 0.5536, 0.8329, 0.9462], ["Mg", 0.4105, 0.3975, 0.6352], ["O", 0.9831, 0.6065, 0.7052], ["Mg", 0.0766, 0.296, 0.6511], ["Mg", 0.3712, 0.3334, 0.9283], ["O", 0.8277, 0.0605, 0.8622], ["Mg", 0.3963, 0.6989, 0.8328], ["Mg", 0.7029, 0.0108, 0.6], ["O", 0.8545, 0.2336, 0.9235], ["Mg", 0.2224, 0.057, 0.7472], ["Mg", 0.6392, 0.5421, 0.9026], ["Mg", 0.3303, 0.5808, 0.6595], ["Mg", 0.5143, 0.0794, 0.7344], ["Mg", 0.5863, 0.7836, 0.6004], ["Mg", 0.6253, 0.9335, 0.8008], ["Mg", 0.271, 0.8478, 0.8717], ["O", 0.6938, 0.4559, 0.9485], ["O", 0.3216, 0.9333, 0.6309], ["O", 0.3891, 0.1275, 0.5934], ["O", 0.0972, 0.1405, 0.7275], ["O", 0.8064, 0.8461, 0.905], ["Mg", 0.4869, 0.2466, 0.496], ["O", 0.6289, 0.888, 0.8578], ["Mg", 0.272, 0.2234, 0.6078], ["O", 0.6397, 0.036, 0.7613], ["O", 0.9605, 0.3351, 0.5414], ["O", 0.9547, 0.7737, 0.5681], ["Mg", 0.4708, 0.7637, 0.4904], ["O", 0.1729, 0.937, 0.7807], ["O", 0.9211, 0.7118, 0.7681], ["Mg", 0.0019, 0.529, 0.877], ["Mg", 0.3589, 0.6542, 0.5564], ["Mg", 0.1993, 0.4681, 0.5933], ["O", 0.5922, 0.7625, 0.6541], ["Mg", 0.1498, 0.1027, 0.6765], ["O", 0.1474, 0.5503, 0.7843], ["Mg", 0.0786, 0.9034, 0.6623], ["O", 0.1301, 0.4769, 0.8622], ["O", 0.4856, 0.2532, 0.9478], ["O", 0.542, 0.3841, 0.8154], ["Mg", 0.6879, 0.117, 0.6747], ["O", 0.3921, 0.6741, 0.943], ["O", 0.2182, 0.0576, 0.9505], ["O", 0.3302, 0.7244, 0.6742], ["Mg", 0.8686, 0.7135, 0.7132], ["Mg", 0.4748, 0.6323, 0.7692], ["Mg", 0.4844, 0.9642, 0.9537], ["Mg", 0.8639, 0.0522, 0.5339], ["O", 0.6138, 0.6845, 0.8932], ["O", 0.2917, 0.538, 0.7106], ["O", 0.1141, 0.3052, 0.8122], ["Mg", 0.7875, 0.1971, 0.8772], ["Mg", 0.0922, 0.2899, 0.74], ["O", 0.723, 0.312, 0.7657], ["O", 0.8514, 0.9714, 0.6228], ["O", 0.0912, 0.38, 0.6945], ["O", 0.9727, 0.7844, 0.9625], ["Mg", 0.4399, 0.4738, 0.7162], ["O", 0.0874, 0.1548, 0.4866], ["O", 0.8309, 0.0121, 0.9655], ["O", 0.5086, 0.6721, 0.5716], ["O", 0.0946, 0.5713, 0.5772], ["O", 0.337, 0.7388, 0.5073], ["Mg", 0.8789, 0.8155, 0.8025], ["O", 0.4556, 0.0244, 0.9063], ["Mg", 0.2057, 0.581, 0.8364], ["Mg", 0.2106, 0.9998, 0.5973], ["Mg", 0.6325, 0.5084, 0.8113], ["Mg", 0.2728, 0.7607, 0.9544], ["Mg", 0.4861, 0.9397, 0.8602], ["O", 0.7304, 0.1636, 0.5844], ["Mg", 0.5754, 0.3091, 0.679], ["O", 0.9605, 0.1971, 0.6588], ["Mg", 0.9784, 0.4774, 0.5859], ["O", 0.4688, 0.9592, 0.8045], ["O", 0.7251, 0.3728, 0.5032], ["O", 0.5607, 0.2491, 0.5436], ["Mg", 0.635, 0.7283, 0.8337], ["Mg", 0.0288, 0.851, 0.5311], ["O", 0.366, 0.7406, 0.7761], ["Mg", 0.6686, 0.7039, 0.7405], ["O", 0.5663, 0.643, 0.4816], ["O", 0.5653, 0.9162, 0.5795], ["O", 0.7895, 0.7216, 0.8335], ["Mg", 0.7354, 0.443, 0.7358], ["Mg", 0.0644, 0.2544, 0.5689], ["Mg", 0.7728, 0.926, 0.8576], ["O", 0.6001, 0.7906, 0.7818], ["Mg", 0.0542, 0.6458, 0.7522], ["O", 0.7468, 0.6262, 0.6998], ["Mg", 0.6464, 0.8845, 0.5339], ["O", 0.1965, 0.9597, 0.6995], ["O", 0.5084, 0.442, 0.903], ["O", 0.1781, 0.814, 0.9146], ["Mg", 0.8769, 0.7425, 0.8768], ["Mg", 0.6658, 0.8171, 0.9099], ["O", 0.5905, 0.4284, 0.7162], ["Mg", 0.0804, 0.0606, 0.5404], ["O", 0.6012, 0.1489, 0.4793], ["O", 0.5449, 0.3289, 0.6241], ["Mg", 0.4408, 0.2771, 0.8218], ["Mg", 0.9576, 0.0805, 0.6214], ["Mg", 0.6185, 0.6318, 0.5357], ["Mg", 0.7594, 0.9597, 0.7452], ["O", 0.3357, 0.236, 0.5067], ["Mg", 0.8431, 0.6094, 0.7997], ["O", 0.9158, 0.4321, 0.9034], ["O", 0.4067, 0.3425, 0.6893], ["O", 0.3601, 0.8771, 0.9769], ["O", 0.8154, 0.3592, 0.6037], ["O", 0.4117, 0.8106, 0.8688], ["O", 0.9806, 0.9371, 0.7053], ["O", 0.329, 0.9719, 0.5483], ["Mg", 0.9243, 0.1144, 0.9449], ["Mg", 0.7263, 0.1651, 0.7451], ["O", 0.7224, 0.5603, 0.7737], ["O", 0.8419, 0.4125, 0.6968], ["O", 0.8712, 0.2767, 0.8379], ["O", 0.4764, 0.4045, 0.5001], ["Mg", 0.5604, 0.5535, 0.6067], ["O", 0.1599, 0.6642, 0.9755], ["Mg", 0.9474, 0.0999, 0.7165], ["Mg", 0.3293, 0.1027, 0.8869], ["Mg", 0.8773, 0.0707, 0.808], ["O", 0.8596, 0.5439, 0.5487], ["O", 0.7206, 0.7422, 0.5187], ["O", 0.3635, 0.0822, 0.7216], ["O", 0.6451, 0.2524, 0.8939], ["Mg", 0.3825, 0.5438, 0.9107], ["Mg", 0.4831, 0.7428, 0.9089], ["Mg", 0.3459, 0.9619, 0.6859], ["Mg", 0.5737, 0.3093, 0.7584], ["Mg", 0.8161, 0.5246, 0.665], ["Mg", 0.4166, 0.4788, 0.8245], ["O", 0.5315, 0.6481, 0.7207], ["O", 0.8722, 0.1526, 0.764], ["O", 0.3206, 0.3575, 0.8305], ["O", 0.9635, 0.1331, 0.568], ["Mg", 0.8512, 0.2479, 0.5666], ["O", 0.1827, 0.1531, 0.5673], ["Mg", 0.9775, 0.4557, 0.7131], ["Mg", 0.0776, 0.7738, 0.8579], ["O", 0.6341, 0.0031, 0.6499], ["O", 0.1046, 0.7681, 0.6394], ["Mg", 0.8462, 0.9223, 0.6776], ["Mg", 0.1543, 0.5873, 0.5286], ["Mg", 0.3178, 0.118, 0.544], ["O", 0.5784, 0.0651, 0.9795], ["Mg", 0.8362, 0.6908, 0.5539], ["O", 0.7036, 0.471, 0.8599], ["Mg", 0.1002, 0.8925, 0.7354], ["O", 0.0063, 0.6733, 0.8882], ["Mg", 0.4766, 0.2432, 0.5877], ["Mg", 0.7708, 0.5012, 0.5914], ["Mg", 0.6146, 0.8906, 0.6826], ["Mg", 0.1931, 0.3389, 0.8636], ["O", 0.0865, 0.2433, 0.8867], ["Mg", 0.817, 0.374, 0.9375], ["Mg", 0.8586, 0.4303, 0.5145], ["Mg", 0.8692, 0.8303, 0.6075], ["Mg", 0.3532, 0.3913, 0.5347], ["O", 0.0356, 0.2191, 0.9611], ["O", 0.7403, 0.7522, 0.5941], ["Mg", 0.405, 0.0923, 0.8024], ["O", 0.095, 0.0264, 0.6331], ["O", 0.1346, 0.5711, 0.4745], ["O", 0.3553, 0.3352, 0.5852], ["O", 0.4453, 0.1565, 0.8526], ["O", 0.2123, 0.229, 0.6574], ["Mg", 0.1603, 0.1891, 0.9312], ["Mg", 0.866, 0.295, 0.7808], ["O", 0.283, 0.2383, 0.9056], ["O", 0.2471, 0.3249, 0.7439], ["O", 0.9596, 0.8553, 0.8483], ["O", 0.5923, 0.1924, 0.7149], ["Mg", 0.1465, 0.9641, 0.9183], ["O", 0.9766, 0.3811, 0.7616], ["Mg", 0.0509, 0.4423, 0.8051], ["O", 0.8278, 0.1831, 0.5084], ["O", 0.6356, 0.5046, 0.5625], ["O", 0.7127, 0.2544, 0.6625], ["O", 0.1318, 0.7455, 0.5192], ["O", 0.7304, 0.9997, 0.5404], ["O", 0.9731, 0.9765, 0.508], ["Mg", 0.9631, 0.2554, 0.4947], ["O", 0.0031, 0.9983, 0.9204], ["O", 0.8775, 0.7706, 0.6594], ["O", 0.3075, 0.4571, 0.9461], ["O", 0.5278, 0.6168, 0.8209], ["O", 0.8715, 0.3817, 0.9883], ["O", 0.549, 0.8851, 0.4919], ["O", 0.4751, 0.8889, 0.7097], ["Mg", 0.7345, 0.7047, 0.6482], ["Mg", 0.4677, 0.8517, 0.7641], ["Mg", 0.2454, 0.2687, 0.7944], ["Mg", 0.5913, 0.3506, 0.9363], ["Mg", 0.9002, 0.8997, 0.9427], ["Mg", 0.993, 0.6635, 0.6529], ["Mg", 0.5274, 0.1574, 0.9005], ["Mg", 0.6844, 0.2845, 0.6115], ["O", 0.7984, 0.0559, 0.7051], ["Mg", 0.1021, 0.722, 0.5849], ["O", 0.7966, 0.9378, 0.7992], ["Mg", 0.2716, 0.6836, 0.7225], ["Mg", 0.1615, 0.0348, 0.8215], ["O", 0.3442, 0.5778, 0.8585], ["O", 0.2612, 0.7381, 0.5836], ["Mg", 0.4725, 0.7463, 0.6851], ["O", 0.9098, 0.5586, 0.6261], ["Mg", 0.6052, 0.39, 0.5322], ["Mg", 0.6699, 0.141, 0.5342], ["O", 0.4734, 0.5369, 0.6521], ["Mg", 0.6056, 0.5607, 0.6833]]}, "definitions": "The barrier for holes is the channel's valence edge less the insulator's, and that for electrons is the insulator's conduction edge less the channel's. By our own rule, the glass's valence edge passes over one filled level for every 20 anions, which in oxides usually puts it 0.2 to 0.7 eV under the highest, and with nitrogen can put it further. Its conduction edge passes over up to as many empty levels that are spread over fewer than ten atoms.", "notes_on_the_results": {"caveats": ["The channel has next to no gap in this calculation, and any that the real one has would lower the barrier for electrons."]}, "run_times": ["r²SCAN and HSE06 on the channel's crystal in our DFT code (8 atoms): 59 s on 16 vCPUs (AMD EPYC).", "melt, quench and vibrations of the glass with PET-MAD, 6 runs (132 atoms): 2,167 to 2,276 s each on 4 vCPUs (AMD EPYC).", "r²SCAN relaxation of the glass in our DFT code, 6 runs (132 atoms): 111 to 925 s each on 16 vCPUs (AMD EPYC, Intel Xeon).", "levels of the glass in our DFT code, once with HSE06 and twice with dielectric-dependent PBE0, 6 runs (132 atoms): 323 to 548 s each on 16 vCPUs (AMD EPYC).", "melt and quench of the insulator on the channel with PET-MAD, 10 runs (330 atoms): 804 to 3,514 s each on 16 vCPUs (AMD EPYC, Intel Xeon).", "r²SCAN relaxation of the stack in our DFT code, 10 runs (330 atoms): 360 to 1,215 s each on 16 vCPUs (AMD EPYC, Intel Xeon)."]}